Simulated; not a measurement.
{"formula": "TiWRe", "space_group": "Cmcm", "property": "electric field gradients and quadrupole couplings", "method": {"name": "r²SCAN", "program": "dft", "known_error": "In our tests on 74 crystals, 83 quadrupole couplings of various elements lay typically 10% from the measured ones, and within 25% four times in five, though small ones can be far off."}, "notes": ["The gradients are for atoms at rest. Vzz is the tensor's principal value of largest size. A coupling is the size of eQVzz/h, for the isotope's tabulated quadrupole moment Q (Stone, IAEA, INDC(NDS)-0833, 2021). The gradients are calculated with harder PAW data than usual, which can change the gradients at elements other than Re by about a tenth.", "Spin–orbit coupling is left out, which can move the gradients at and beside W and Re. In our tests it moved some heavy elements' by next to nothing, and Bi's in Bi₂Se₃ by over half."], "caution": "Some of these results are doubtful; see the notes after them.", "structure": {"cell": {"a": 3.124, "b": 13.463, "c": 4.382}, "sites": [["Ti", "4c", 0, 0.0798, 0.25], ["W", "4c", 0, 0.7548, 0.25], ["Re", "4c", 0, 0.4144, 0.25]], "relaxed_in": "r²SCAN", "starting_structure": "a calculated one from the Alexandria database"}, "values": {"sites": {"Ti": {"Vzz_1e21_V_per_m2": -1.1, "asymmetry": 0.24, "isotope": "49Ti", "quadrupole_coupling_size_MHz": 6.56, "highest_NQR_line_MHz": 1.4}, "W": {"Vzz_1e21_V_per_m2": 3.66, "asymmetry": 0.1}, "Re": {"Vzz_1e21_V_per_m2": 6.92, "asymmetry": 0.53, "Vzz_axis": "along c", "isotope": "187Re", "quadrupole_coupling_size_MHz": 325, "highest_NQR_line_MHz": 92.8}}}, "ground_state": {"method": "r²SCAN", "program": "dft", "energy_above_hull_meV_per_atom": 0, "magnetic_order": "none"}, "notes_on_the_results": {"notes": ["By Löwdin's projections, Re's d orbitals hold 6.12 electrons, and dxy + dx²−y² − (dxz + dyz)/2 − dz² is −0.06, with z along the axis of Vzz. These counts move charge from anions to cations, so they compare only between sites with like neighbours, and to about 0.03 electron. A positive imbalance makes Vzz more positive, but uneven p orbitals, which aren't counted, often outweigh it.", "At Ti and W, a coarser mesh of k-points may change the gradient by up to a quarter, or by 0.04 × 10²¹ V/m² where it is small."]}, "run_times": {"this_property": ["r²SCAN single point with electric field gradients (6 atoms, 4,500 k-points, 800 eV cutoff): 1.9 min on 16 vCPUs (Intel Xeon).", "r²SCAN single point with electric field gradients (6 atoms, 2,000 k-points, 800 eV cutoff): 3.0 min on 4 vCPUs (Intel Xeon).", "r²SCAN single point (6 atoms, 972 k-points): 31 s on 4 vCPUs (Intel Xeon).", "Together these used 43 vCPU-minutes."]}}